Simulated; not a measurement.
{"material": "amorphous Hf₄₈Zr₃₁Al₂₁ oxynitride with 7% N", "nominal_atomic_percent": {"Al": 7.42, "Hf": 16.96, "N": 4.53, "O": 60.15, "Zr": 10.95}, "how_its_cells_were_made": "The learned potential PET-MAD-S 1.6 cooled 6 melts of about 100 atoms (starting temperature 4200 to 4400 K) at 91 to 98 K/ps, with its pressure corrected to DFT's, to 45% of their starting temperature, and then to 300 K in a few ps. VASP, in r²SCAN+rVV10 without spin, then relaxed each glass's atoms and volume at 0 K. Springs kept the hot anions from pairing. So fast a quench leaves more disorder than a real glass has, and the composition may really crystallise or unmix.", "cell": "Number 5 of 6. One cell's values scatter about the glass's.", "atoms_in_the_cell": {"Al": 7, "Hf": 17, "N": 5, "O": 59, "Zr": 11}, "structure": {"method": "A learned potential's quench, last relaxed in r²SCAN+rVV10 by our DFT code.", "cubic_cell_side_angstrom": 10.709, "positions_angstrom": {"Al": [[4.47, 0.49, 9.41], [7.9, 2.36, 6.64], [4.02, 7.82, 1.3], [9.45, 5.74, 9.96], [1.52, 3.31, 6.25], [4.03, 5.27, 6.5], [9.62, 2.77, 4.57]], "Hf": [[2.33, 0.33, 4.71], [8.52, 7.99, 1.62], [3.98, 0.17, 1.61], [5.75, 5.42, 1.4], [4.38, 3.85, 9.66], [10.32, 0.67, 7.52], [5.06, 1.94, 6.85], [1.27, 8.25, 2.49], [9.65, 3.13, 1.51], [9.19, 10.45, 4.04], [1.96, 4.96, 0.94], [4.54, 9.47, 6.8], [1.99, 9.27, 9.63], [0.51, 0.5, 1.72], [7.62, 8.24, 5.44], [7.25, 0.33, 1.24], [0.5, 5.43, 3.83]], "N": [[0.48, 2.19, 0.55], [1.57, 7.13, 4.27], [4.29, 0.44, 5.6], [4.69, 5.21, 8.26], [2.3, 4.14, 9.74]], "O": [[7.05, 6.22, 5.51], [7.54, 6.2, 2.17], [8.21, 1.96, 0.44], [5.52, 8.7, 5.07], [3.9, 7.23, 6.78], [6.04, 8.44, 8.05], [2.38, 2.31, 5.08], [2.98, 0.85, 10.59], [5.51, 0.85, 0.15], [10.29, 7.32, 2.09], [8.05, 8.61, 3.48], [0.45, 5.92, 10.01], [8.67, 7.25, 10.27], [8.4, 3.83, 5.76], [8.39, 7.5, 7.3], [5.59, 0.26, 7.98], [0.85, 0.2, 9.04], [3.29, 8.95, 2.75], [0.15, 4.74, 1.95], [9.4, 6.01, 4.53], [3.46, 9.93, 8.48], [5.83, 4.29, 3.13], [9.67, 8.88, 5.44], [7.65, 0.89, 3.17], [8.81, 4.9, 8.51], [0.88, 10.63, 6.11], [2.79, 9.12, 5.54], [2.33, 4.39, 3.03], [9.03, 10.04, 8.28], [5.72, 10.13, 2.36], [8.91, 2.07, 8.12], [6.26, 4.14, 10.52], [2.81, 7.27, 9.45], [3.98, 4.45, 0.98], [0.26, 3.84, 5.11], [9.31, 1.39, 5.65], [2.31, 4.76, 6.84], [7.51, 10.22, 5.42], [0.89, 2.41, 7.62], [3.9, 2.13, 8.66], [4.49, 3.6, 5.88], [8.89, 4.42, 0.21], [7.47, 9.31, 0.23], [8.77, 3.62, 3.27], [5.22, 6.93, 0.11], [3.83, 9.23, 0.26], [4.02, 5.6, 4.74], [4.64, 1.7, 3.1], [10.25, 1.63, 3.2], [6.59, 1.86, 5.56], [4.83, 6.9, 2.61], [2.41, 6.89, 1.32], [1.11, 8.29, 8.02], [1.1, 9.48, 0.78], [2.29, 0.76, 2.64], [0.59, 9.87, 3.59], [0.19, 6.3, 6.84], [6.58, 2.94, 7.92], [9.31, 10.16, 1.84]], "Zr": [[9.0, 5.7, 6.63], [3.83, 7.52, 4.38], [7.89, 8.69, 8.96], [0.83, 8.37, 5.99], [4.71, 7.09, 8.84], [7.85, 3.22, 9.51], [5.96, 0.29, 4.26], [1.67, 2.14, 9.58], [1.61, 6.03, 8.38], [7.53, 5.08, 3.95], [3.96, 3.55, 3.86]]}}, "density": {"method": "The volume that VASP's r²SCAN+rVV10 gave after the learned potential's quench.", "known_error": "It was 4% from the measured density (root mean square) in 45 oxide glasses and dense films.", "g_per_cm3": 7.09}, "thermal_conductivity": {"method": "Calculated by the harmonic theory of Allen and Feldman, in r²SCAN+rVV10 without spin, by our plane-wave PAW DFT code. That relaxed the cell's atoms again at its volume, to 0.003 eV/Å, and found its force constants by perturbation theory, at 500 eV and Γ. They were interpolated to 4×4×4 wavevectors, with the long-ranged forces of the Born charges. A mode's diffusivity sums its couplings to the others by the heat flux, and we gave that sum's delta function a Gaussian's standard deviation of 1.2 meV, which is four spacings of the lower half of the modes. The modes have Bose–Einstein statistics, and the structure is frozen at every temperature. Anharmonicity, the long free paths of sound waves, any electrons' heat and a film's interfaces are left out.", "known_error": "It usually reads low, and it failed its check on films. For about 55 bulk oxide glasses at room temperature, it gave a median 0.8 of the measured value, and 0.65 to 1.1 for eight in ten. About a quarter of those were measured as diffusivities, which we multiplied by our own heat capacities. For 19 oxide and nitride films the median was 0.8 too, but that range was 0.5 to 1.6, and it predicted the changes between one laboratory's films no better than assuming none. In–Zn and In–Ga–Zn oxides read 0.45 to 0.75, and no oxide of Hf or Zr could be checked. Other temperatures are nearly unchecked, and the cold values can be much lower still, as Si₃N₄'s was at 100 K.", "cautions": ["Some of these results are doubtful; see the notes after them."], "at_300_k_w_per_m_k": 0.856, "along_x_y_and_z_at_300_k_w_per_m_k": [0.857, 0.822, 0.89], "by_temperature_w_per_m_k": {"100 K": 0.401, "150 K": 0.57, "200 K": 0.697, "250 K": 0.789, "300 K": 0.856, "400 K": 0.941, "500 K": 0.989, "600 K": 1.02}, "notes_on_the_results": {"cautions": ["In this cell, some interpolated modes away from Γ are imaginary, and are left out."]}}, "dielectric_response": {"method": "Perturbation theory in r²SCAN+rVV10 by our DFT code, on a shifted 2×2×2 mesh, with the ions' part from the harmonic modes at Γ. One soft mode can dominate that part in a cell.", "known_error": "These weren't themselves checked against measurements. In 356 oxide cells both constants were a median 2% above those of a method in VASP, whose static constant erred by about 25% against measured oxides. That one was 1.6 to 1.8 times too high for five of nine films with much La or Zr, and only 0.4 to 0.6 of the four highest measured constants, those of Nb₂O₅, SrTa₂O₆, LaLuO₃ and a bismuth borate.", "electronic_dielectric_constant": 4.4, "static_dielectric_constant": 19.4, "mean_born_charges_e": {"Al": 2.99, "Hf": 4.96, "N": -3.03, "O": -2.47, "Zr": 5.06}}, "run_times": ["r²SCAN+rVV10 relaxation, perturbation theory with a field and Allen–Feldman sums in our DFT code (99 atoms): 782 s on 16 vCPUs (AMD EPYC)."]}